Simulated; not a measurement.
{"formula": "K2MnGeBr6", "space_group": "R-3", "property": "effective masses", "method": {"name": "r²SCAN+U+rVV10 without spin–orbit coupling or phonons, as the bare bands' conductivity masses, averaged over each edge's carriers at 300 K", "program": "The DFT code and BoltzTraP2 26.3.1", "known_error": "We have no test on magnets, whose masses depend strongly on the functional and the U."}, "notes": ["A carrier's mass is the harmonic mean over directions.", "The distance to the next band is the least at one k-point, among the states within 0.1 eV of the edge.", "The masses are averaged over magnetic domains.", "The moments are held in their order, which a real crystal may have lost at 300 K. Another order, even of nearly the same energy, can halve or double a heavy mass.", "These masses can depend strongly on the U, and with the same U two codes differed by a quarter in one of our tests. Real carriers in such a crystal may hop as small polarons, which are left out.", "The remaining notes are on the crystal's structure and ground state.", "In our tests on five chlorides and bromides, the gap in r²SCAN with a U was up to 1.5 eV too narrow.", "r²SCAN+U+rVV10 can choose the wrong magnetic order, or give one to a crystal that really has none."], "values": {"electron_mass_mₑ": 0.58, "electron_masses_by_direction_mₑ": {"in the ab plane": 0.6, "along c": 0.53}, "electron_density_of_states_mass_mₑ": 0.96, "effective_density_of_conduction_states_at_300_K_per_cm3": 2.4e+19, "distance_to_the_next_conduction_band_of_its_spin_eV": 0.4, "hole_mass_mₑ": 1.6, "hole_masses_by_direction_mₑ": {"in the ab plane": 1.7, "along c": 1.4}, "hole_density_of_states_mass_mₑ": 2.2, "effective_density_of_valence_states_at_300_K_per_cm3": 8.2e+19, "distance_to_the_next_valence_band_of_its_spin_eV": 0.29}, "structure": {"cell": {"a": 7.621, "c": 18.052}, "sites": [["K", "6c", 0, 0, 0.2462], ["Mn", "3a", 0, 0, 0], ["Ge", "3b", 0, 0, 0.5], ["Br", "18f", 0.008, 0.4299, 0.7493]], "relaxed_in": "r²SCAN+U+rVV10 (U = 1.7 eV on Mn)", "starting_structure": "a calculated one from the Alexandria database"}, "ground_state": {"method": "r²SCAN+U+rVV10", "program": "dft", "energy_above_hull_meV_per_atom": 42, "magnetic_order": "antiferromagnetic"}, "notes_on_the_results": {"notes": ["The magnetic cell is twice as large as the crystal's primitive cell. That folds the bands, so the next band can be the same one, brought from another wavevector."]}, "run_times": {"this_property": ["r²SCAN+U+rVV10 single point with band energies, 6 runs (20 atoms, 64 k-points, spin-polarised): from 23 s (bands at 54 k-points) to 2.1 min (bands at 320 k-points) on 16 vCPUs, summing to 7.5 min.", "BoltzTraP2, band interpolation and Boltzmann transport (20 atoms, 10 bands, 630 irreducible k-points): 24 s on 4 vCPUs (AMD EPYC).", "Together these used 2.0 vCPU-hours."]}}